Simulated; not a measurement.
{"formula": "Ba4Mg3In2", "space_group": "C2/m", "property": "magnetic moments under pressure", "method": {"name": "r²SCAN, from cells of slightly less and more volume with the shape and atoms relaxed, at 0 K", "program": "dft", "known_error": "In our tests of r²SCAN on three strongly magnetic metals, the net moment's fall with pressure was within 12% of the measured one in two of them, but three times too small in YFe₂, and in 29 crystals whose d ln m/d ln V was 1 or more, another meta-GGA found no magnetic order in half, and typically differed by a factor of two in the rest."}, "caution": "The crystal's structure or ground state is in some doubt; see the notes after the results.", "structure": {"cell": {"a": 18.167, "b": 4.94, "c": 8.188, "beta": 106.64}, "sites": [["Ba", "4i", 0.2313, 0, 0.189], ["Ba", "4i", 0.4167, 0, 0.6236], ["Mg", "2a", 0, 0, 0], ["Mg", "4i", 0.0818, 0, 0.7151], ["In", "4i", 0.4041, 0, 0.0535]], "relaxed_in": "r²SCAN", "starting_structure": "a calculated one from the Alexandria database"}, "values": {"log_moment_slope_with_log_volume": 0.82, "hydrostatic_bulk_modulus_GPa": 16.3}, "ground_state": {"method": "r²SCAN", "program": "dft", "energy_above_hull_meV_per_atom": 75, "magnetic_order": "ferromagnetic", "kind_of_order_is_decided_in_this_method": false}, "notes_on_the_results": {"notes": ["With 2% less and more volume (steps of 0.02 in ln V), and the shape and atoms relaxed, in the same magnetic order, the pressure changes by +0.34 and −0.31 GPa, which is a bulk modulus of 16.3 GPa. Each 1% of volume changes a by 0.62%, b by 0.09% and c by 0.34%, and the angles too.", "The integral of the spin density's size, which is 0.21 μB per atom, changes by −1.90% when squeezed and by +1.37% when stretched, so d ln m/d ln V is 0.82. The net moment changes by −0.021 and +0.018 μB per formula unit.", "The remaining notes are on the crystal's structure and ground state.", "The magnetic order is undecided, since no order with opposed spins was tried. DFT often gives a metal weak moments that the real one lacks, so this one's may not be real."]}, "run_times": {"this_property": ["r²SCAN relaxation in a fixed cell, 9 runs (9 atoms, 240 k-points, spin-polarised): from 60 s (2 steps) to 2.5 min (3 steps) on 16 vCPUs, summing to 14 min."]}}